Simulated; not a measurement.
{"formula": "RhPt2", "space_group": "Cmcm", "property": "electric field gradients and quadrupole couplings", "method": {"name": "r²SCAN", "program": "dft", "known_error": "In our tests on 74 crystals, none a known magnet or with a U, 83 quadrupole couplings lay typically 10% from the measured ones, but small ones can be far off, and in four salts with nearly degenerate d orbitals Fe's Mössbauer splittings were mostly 1.6 to 3 times too large."}, "notes": ["Spin–orbit coupling is left out, which can move the gradients at and beside Pt. In our tests it moved some heavy elements' by next to nothing, and Bi's in Bi₂Se₃ by over half.", "The gradients are those of the magnetic state, whose order, uneven filling of the orbitals or slight distortion can give a site a gradient or an asymmetry that the structure's symmetry forbids.", "The remaining notes are on the crystal's structure and ground state.", "The magnetic orders were compared without spin–orbit coupling, which is strong on Rh, and can change which is lowest.", "r²SCAN can give a metal moments that are too large, or that the real one lacks, and can choose the wrong order."], "caution": "Some of these results are doubtful; see the notes after them.", "structure": {"cell": {"a": 3.905, "b": 11.764, "c": 3.887}, "sites": [["Rh", "4c", 0, 0.0822, 0.25], ["Pt", "4c", 0, 0.4195, 0.25], ["Pt", "4c", 0, 0.7481, 0.25]], "relaxed_in": "r²SCAN", "starting_structure": "a calculated one from the Alexandria database"}, "values": {"sites": null}, "ground_state": {"method": "r²SCAN", "program": "dft", "energy_above_hull_meV_per_atom": 6, "magnetic_order": "ferromagnetic"}, "notes_on_the_results": {"notes": ["The gradients are for atoms at rest. Vzz is the tensor's principal value of largest size, in 10²¹ V/m², and η its asymmetry. A site's number counts its element's sites in the structure's order. None is given as a value, since a gradient at Pt didn't settle.", "At Pt1, Vzz = −1.11 along b and η = 0.89. A coarser mesh of k-points changes it by 12%.", "The gradient at Pt2 didn't settle, since its Vzz of about +0.59 changes by 0.17 on a coarser mesh of k-points.", "By Löwdin's projections, Pt1's d orbitals hold 8.89 electrons, and dxy + dx²−y² − (dxz + dyz)/2 − dz² is 0.00, with z along the axis of Vzz. These counts move charge from anions to cations, so they compare only between sites with like neighbours, and to about 0.03 electron. A positive imbalance makes Vzz more positive, but uneven p orbitals, which aren't counted, often outweigh it.", "Vzz at other sites: Rh +0.24 (with η = 0.85, so of unsure sign). Vzz at Rh is unsure, since it changes much with the k-points.", "At another element's site that isn't called unsure, a coarser mesh of k-points may change the gradient by up to a quarter, or by 0.04 × 10²¹ V/m² where it is small.", "The remaining notes are on the crystal's structure and ground state.", "The crystal lies 6 meV per atom above another structure of this formula, one from Alexandria in space group Immm."]}, "run_times": {"this_property": ["r²SCAN single point with electric field gradients, 2 runs (6 atoms, spin-polarised, 800 eV cutoff): 76 s (2,112 k-points) and 2.8 min (4,500 k-points) on 16 vCPUs (Intel Xeon).", "r²SCAN single point (6 atoms, 972 k-points, spin-polarised): 99 s on 4 vCPUs (Intel Xeon).", "Together these used 72 vCPU-minutes."]}}